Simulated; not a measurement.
{"material": "amorphous Ta₂O₅", "defect": "Cu in place of Ta", "method": "These results are calculated by density functional theory, in the hybrid HSE06 unless a key names another functional. The film is modelled by 6 periodic cells, with no surface, which were chosen from 8 for a low energy and a wide gap. First the learned potential PET-MAD-S 1.6 quenched them from the melt at about 70 K/ps, with springs to keep hot anions from pairing. r²SCAN then aged each by keeping whichever of over 100 local disturbances lowered it, and r²SCAN+rVV10 relaxed it to zero stress. Plain r²SCAN then relaxed its atoms once more. Each site is a random Ta atom of a cell. The film only relaxes about the defect, and isn't melted or annealed with it, so an impurity that was there during growth may be bonded otherwise. Our plane-wave PAW DFT code relaxed each charge at fixed volume and spin, first in r²SCAN (500 eV) from distorted starts and from the neighbouring charges' structures, and then in HSE06 (450 eV) from the best of those, at Γ. Spin–orbit coupling and zero-point motion are left out. Charged cells have Kumagai and Oba's correction, and vertical levels that of Gake et al., both in our own code, with the film's dielectric constants from perturbation theory in r²SCAN, at Γ in one to three of its cells.", "known_error": "In our tests, mostly on vacancies, H and main-group guests in oxides and nitrides, a site's thermodynamic level in HSE06 moved by 0.05 eV in VASP at the same structures (root mean square), by 0.2 in a cell four times as large, and by 0.2 with 60% more starts, which moved a mean of six sites by 0.1. Most hardly moved, and a few by 1 eV or more. Those starts moved HSE06's vertical levels by 0.4 eV, and formation energies in both HSE06 and r²SCAN by 0.2, apart from two sites in Si₃N₄. Where we compared them, HSE06's gaps of such cells lay from about 1.5 eV under measured ones (SiO₂ and AlN) to about 1 over (Nb₂O₅), so whether a level near an edge is in a real film's gap isn't settled.", "check_against_measurements": "In HSE06, eleven vertical levels in amorphous oxides were 0.9 eV from measured absorption, photoemission and detrapping energies (root mean square), which misses our bar of 0.6, though an absorption also has the attraction that these leave out. The error in a change was 1.2 eV, against 2.1 for predicting none. HSE06's thermodynamic levels in two silicate glasses failed against redox potentials in melts: under 80% of pairs were in order, and changes were worse than predicting none. A melt compensates each charge and these cells don't, and the errors follow the defect's charge, by about 1 eV for each unit.", "definitions": "A level is the Fermi level at which two relaxed charges are equal in energy, whatever barrier lies between them. A vertical level keeps the atoms of its first charge, and has no attraction between electron and hole. Each method's edges are its own highest filled and lowest empty levels of the same cell with nothing added. They can be tail states, and they and the film's own traps can lie on the miscoordinated atoms that a fast quench leaves. U is the level at which a charge gains an electron less that at which it loses one. It is given only at sites where every carrier is on or beside the defect, and the spin on the Cu changes in both steps with no bond between anions made or broken, so its mean needn't be the difference of the mean levels. A carrier counts as spread if under about half of it lies in a sphere of 15 atoms' volume. So small a cell can't hold a shallow, hydrogen-like state. A state with no unpaired electron is spin-restricted. Each method has its own state of each charge, which is the lowest that it found, except that one with a spread carrier has to be 0.7 eV lower to count, and one with a carrier trapped elsewhere 0.5 eV. Charges that weren't tried can be lower, as the film itself can trap further carriers. A bond is any contact within 0.45 Å of the covalent radii's sum that no third atom bridges at over 80°. Formation energies have the Fermi level at the method's own valence edge, and exchange atoms with fcc Cu and bcc Ta. They leave out what the glass itself gained, where undoing the defect shows a gain. If the Cu held all the change, its formal valence would be the charge plus 5. An atom's spin or share is that in its Voronoi cell.", "charges_tried": ["0", "−1", "−2", "−3", "−4"], "site": "4 of 6", "place_angstrom": [8.29, 9.75, 1.81], "bonds_of_the_Ta_that_was_there_in_r2scan": "O at 1.84, O at 1.87, O at 1.89, O at 1.97, O at 2.06 Å", "the_host_cells_atoms_by_number_of_bonds_in_r2scan": {"O": {"2": 60, "3": 15}, "Ta": {"4": 1, "5": 14, "6": 14, "7": 1}}, "structure_before_relaxing_made_from_the_r2scan_host": {"lattice_angstrom": [[11.385, -0.149, 0.019], [-0.15, 11.592, -0.033], [0.018, -0.032, 11.585]], "positions_angstrom": {"O1": [10.08, 2.67, 7.03], "O2": [6.6, 0.81, 3.03], "O3": [1.36, 6.99, 7.25], "O4": [3.78, 0.42, 7.86], "O5": [0.48, 7.33, 9.8], "O6": [8.26, 4.22, 11.68], "O7": [0.49, 2.14, 9.58], "O8": [6.89, 9.37, 9.47], "O9": [7.6, 3.61, 7.08], "O10": [2.51, 10.36, 0.51], "O11": [4.69, 9.65, 7.81], "O12": [7.02, 8.35, 1.96], "O13": [11.04, 9.82, 5.12], "O14": [7.84, -1.3, 3.63], "O15": [6.18, 9.3, 5.57], "O16": [6.3, 3.47, 1.63], "O17": [4.39, 12.11, 4.33], "O18": [3.3, 6.65, 11.03], "O19": [7.62, 5.57, 5.23], "O20": [2.9, 8.93, 9.8], "O21": [3.16, 3.26, 3.51], "O22": [10.96, 4.2, 2.57], "O23": [5.86, 11.61, 6.14], "O24": [5.0, 9.76, 3.15], "O25": [5.49, 5.91, 6.39], "O26": [0.71, 3.21, 4.6], "O27": [2.99, 5.38, 8.45], "O28": [10.39, 6.23, 0.28], "O29": [1.05, 8.03, 0.74], "O30": [7.23, 1.32, 10.94], "O31": [9.91, 0.61, 10.91], "O32": [1.83, 5.92, 3.08], "O33": [3.13, 7.97, 2.15], "O34": [2.7, 1.44, 5.53], "O35": [10.83, 11.57, 8.2], "O36": [8.93, 3.02, 9.53], "O37": [5.44, 6.15, 1.56], "O38": [9.92, 4.56, 5.12], "O39": [10.57, 9.06, 7.38], "O40": [4.81, 8.71, 12.05], "O41": [4.74, -0.13, -0.85], "O42": [8.76, 2.34, 4.22], "O43": [1.4, 4.73, 10.34], "O44": [5.26, 4.44, 10.68], "O45": [5.44, 7.28, 4.06], "O46": [7.19, 8.03, 7.38], "O47": [10.53, 6.99, 5.65], "O48": [8.61, 5.39, 2.57], "O49": [8.7, 2.24, 1.59], "O50": [7.46, 10.57, 0.38], "O51": [10.63, 3.26, 0.09], "O52": [1.69, 3.47, 1.33], "O53": [5.51, 6.9, 9.08], "O54": [4.97, 2.94, 6.67], "O55": [10.93, 4.89, 8.23], "O56": [8.29, 5.77, 8.56], "O57": [1.56, 8.15, 4.63], "O58": [6.59, 11.63, 8.61], "O59": [1.82, 9.71, 7.11], "O60": [1.99, 11.42, 9.68], "O61": [3.05, 2.33, 10.8], "O62": [9.18, 7.98, 10.01], "O63": [1.12, 0.97, 0.16], "O64": [9.67, 8.7, 1.1], "O65": [7.14, 6.5, 11.04], "O66": [0.72, 9.73, 2.76], "O67": [3.63, 1.03, 1.75], "O68": [6.24, 3.42, 4.28], "O69": [1.26, 0.86, 3.19], "O70": [10.63, 0.6, 5.22], "O71": [8.32, 10.63, 6.8], "O72": [10.82, 6.96, 3.08], "O73": [11.19, 9.85, 10.6], "O74": [8.25, 7.74, 4.51], "O75": [9.77, 11.05, 2.4], "Ta76": [10.14, 10.75, 6.67], "Ta77": [4.39, 1.2, 6.33], "Ta78": [9.17, 4.08, 8.09], "Ta79": [6.02, 10.81, 4.24], "Ta80": [3.07, 0.58, 0.01], "Ta81": [1.41, 4.15, 3.03], "Ta82": [7.3, 2.46, 2.95], "Ta83": [11.18, 10.98, 3.55], "Ta84": [1.27, 3.03, 11.06], "Ta85": [6.26, 4.25, 5.96], "Ta86": [4.24, 5.78, 9.75], "Ta87": [8.92, 2.14, 11.29], "Ta88": [6.42, 4.98, 0.48], "Ta89": [9.8, 4.78, 1.17], "Ta90": [3.02, 1.44, 3.56], "Ta91": [6.43, 11.18, 10.41], "Ta92": [1.08, 5.91, 8.8], "Ta93": [5.16, 7.96, 2.25], "Ta94": [10.33, 2.7, 5.2], "Ta95": [1.19, 7.81, 2.8], "Ta96": [0.49, 8.29, 6.22], "Ta97": [10.72, 8.1, 11.14], "Ta98": [2.96, 10.22, 8.42], "Ta99": [6.54, 9.98, 7.49], "Ta100": [7.51, 7.32, 9.38], "Ta101": [2.94, 8.55, 11.71], "Ta102": [0.22, 0.26, 10.04], "Ta103": [6.63, 7.31, 5.51], "Ta104": [9.4, 6.22, 4.26], "Cu105": [8.29, 9.75, 1.81]}}, "gap_in_hse06_ev": 5.05, "gap_in_r2scan_ev": 3.94, "levels": [{"charges": "0/−1", "above_valence_edge_in_hse06_ev": 1.96, "below_conduction_edge_in_hse06_ev": 3.09, "above_valence_edge_in_r2scan_ev": 1.31, "notes_on_hse06": ["Here the spin changes on the atoms beside the Cu, and hardly on the Cu itself."]}, {"charges": "−1/−2", "above_valence_edge_in_hse06_ev": 2.62, "below_conduction_edge_in_hse06_ev": 2.43, "above_valence_edge_in_r2scan_ev": 1.17}, {"charges": "−2/−3", "above_valence_edge_in_hse06_ev": 1.81, "below_conduction_edge_in_hse06_ev": 3.25, "above_valence_edge_in_r2scan_ev": 1.55}, {"charges": "−3/−4", "above_valence_edge_in_hse06_ev": 4.97, "below_conduction_edge_in_hse06_ev": 0.09, "above_valence_edge_in_r2scan_ev": 3.88}, {"charges": "−1/−3", "above_valence_edge_in_hse06_ev": 2.21, "below_conduction_edge_in_hse06_ev": 2.84, "above_valence_edge_in_r2scan_ev": 1.36}], "vertical_levels": [{"from_charge": "0", "to_charge": "−1", "above_valence_edge_in_hse06_ev": 3.82, "below_conduction_edge_in_hse06_ev": 1.24}, {"from_charge": "−1", "to_charge": "0", "above_valence_edge_in_hse06_ev": 0.44, "below_conduction_edge_in_hse06_ev": 4.61}, {"from_charge": "−1", "to_charge": "−2", "above_valence_edge_in_hse06_ev": 5.23, "below_conduction_edge_in_hse06_ev": -0.18, "notes_on_hse06": ["Here it lies within the conduction band."]}, {"from_charge": "−2", "to_charge": "−1", "above_valence_edge_in_hse06_ev": 0.16, "below_conduction_edge_in_hse06_ev": 4.9}, {"from_charge": "−2", "to_charge": "−3", "above_valence_edge_in_hse06_ev": 2.95, "below_conduction_edge_in_hse06_ev": 2.1}, {"from_charge": "−3", "to_charge": "−2", "above_valence_edge_in_hse06_ev": 0.72, "below_conduction_edge_in_hse06_ev": 4.33}, {"from_charge": "−3", "to_charge": "−4", "above_valence_edge_in_hse06_ev": 5.81, "below_conduction_edge_in_hse06_ev": -0.76, "notes_on_hse06": ["Here it lies within the conduction band."]}, {"from_charge": "−4", "to_charge": "−3", "above_valence_edge_in_hse06_ev": 3.85, "below_conduction_edge_in_hse06_ev": 1.21}], "u_by_charge_in_hse06_ev": {"−3": 3.16}, "states_in_hse06": [{"charge": "0", "unpaired_electrons": 2, "carriers": "on or beside the defect", "lowest_of_the_charges_tried_at_fermi_levels": "below 1.96 eV", "formation_energy_in_r2scan_ev": 11.33, "bonds_of_the_added_Cu": "O at 1.87, O at 1.88, O at 1.91, O at 2.06 Å", "new_bonds_between_anions": ["O12–O50 at 1.28 Å"], "atoms_with_most_spin": [{"atom": "Cu105", "spin": 0.74}, {"atom": "O12", "spin": 0.57, "from_the_added_atom_angstrom": 2.1, "bonds": "O at 1.28, Cu at 2.06, Ta at 2.50 Å"}, {"atom": "O50", "spin": 0.46, "from_the_added_atom_angstrom": 2.5, "bonds": "O at 1.28, Ta at 2.15 Å"}], "other_minima": [{"uncorrected_energy_over_this_in_hse06_ev": 0.43, "unpaired_electrons": 0}], "unpaired_electrons_tried_in_either_method": [0, 2, 4], "starts": {"HSE06": 3, "r²SCAN": 26}, "largest_force_ev_per_angstrom": 0.027, "relaxed_positions_of_atoms_that_moved_over_0.15_angstrom": {"O1": [10.23, 2.89, 7.02], "O3": [1.04, 6.72, 7.16], "O4": [3.66, 0.31, 7.61], "O5": [0.64, 7.4, 9.82], "O9": [7.78, 3.65, 6.96], "O12": [7.08, 9.09, 1.45], "O14": [8.03, -1.16, 3.87], "O16": [6.37, 3.61, 1.8], "O18": [3.33, 6.68, 11.2], "O19": [7.52, 5.54, 5.06], "O21": [3.17, 3.41, 3.37], "O22": [10.93, 4.3, 2.43], "O24": [5.18, 9.8, 3.1], "O26": [0.64, 3.22, 4.46], "O27": [3.0, 5.57, 8.55], "O30": [7.39, 0.9, 11.13], "O32": [1.76, 5.96, 2.91], "O34": [2.98, 1.88, 5.48], "O36": [8.74, 2.76, 9.5], "O37": [5.73, 6.44, 1.66], "O38": [9.85, 4.56, 4.86], "O44": [5.31, 4.58, 10.93], "O45": [5.26, 7.34, 4.08], "O47": [10.28, 7.04, 5.55], "O48": [8.52, 5.47, 2.32], "O50": [7.06, 9.96, 0.51], "O52": [1.6, 3.35, 1.31], "O53": [5.52, 6.9, 9.24], "O54": [5.18, 2.9, 6.94], "O55": [10.82, 4.85, 8.66], "O57": [1.41, 7.99, 4.67], "O58": [6.41, 11.57, 8.64], "O59": [1.78, 9.47, 7.15], "O64": [9.72, 8.89, 0.97], "O65": [7.3, 6.54, 11.07], "O68": [6.17, 3.19, 4.41], "O69": [1.53, 0.85, 3.36], "O72": [10.69, 7.03, 3.0], "O73": [11.27, 9.83, 10.46], "O74": [8.03, 7.7, 4.29], "O75": [10.03, 11.27, 2.53], "Ta78": [9.17, 4.0, 8.24], "Ta79": [6.19, 10.85, 4.26], "Ta83": [11.35, 11.06, 3.69], "Ta86": [4.24, 5.82, 9.91], "Ta88": [6.57, 5.11, 0.64], "Ta89": [9.81, 4.79, 1.02], "Ta90": [3.22, 1.58, 3.54], "Ta91": [6.37, 11.01, 10.38], "Ta93": [4.93, 8.09, 2.28], "Ta96": [0.33, 8.17, 6.23], "Ta104": [9.26, 6.23, 4.12], "Cu105": [8.8, 9.83, 2.3]}}, {"charge": "−1", "unpaired_electrons": 1, "carriers": "on or beside the defect", "lowest_of_the_charges_tried_at_fermi_levels": "above 1.96 eV and below 2.21 eV", "formation_energy_in_r2scan_ev": 12.64, "correction_included_in_hse06_ev": 0.17, "bonds_of_the_added_Cu": "O at 1.87, O at 1.88, O at 1.93, O at 2.03 Å", "new_bonds_between_anions": ["O12–O50 at 1.40 Å"], "atoms_with_most_spin": [{"atom": "Cu105", "spin": 0.75}], "other_minima": [{"uncorrected_energy_over_this_in_hse06_ev": 0.95, "unpaired_electrons": 1}, {"uncorrected_energy_over_this_in_hse06_ev": 1.34, "unpaired_electrons": 3}, {"uncorrected_energy_over_this_in_hse06_ev": 1.45, "unpaired_electrons": 1}, {"uncorrected_energy_over_this_in_hse06_ev": 1.51, "unpaired_electrons": 1}], "unpaired_electrons_tried_in_either_method": [1, 3], "starts": {"HSE06": 8, "r²SCAN": 17}, "largest_force_ev_per_angstrom": 0.035, "relaxed_positions_of_atoms_that_moved_over_0.15_angstrom": {"O3": [1.21, 6.88, 7.23], "O12": [6.93, 8.96, 1.42], "O14": [7.91, -1.2, 3.81], "O30": [7.36, 0.98, 11.16], "O34": [2.8, 1.62, 5.52], "O36": [8.78, 2.84, 9.53], "O37": [5.64, 6.37, 1.55], "O38": [9.93, 4.56, 4.97], "O40": [4.67, 8.71, 11.93], "O45": [5.51, 7.39, 3.92], "O50": [6.8, 10.09, 0.6], "O55": [10.84, 4.86, 8.46], "O58": [6.51, 11.5, 8.73], "O64": [9.64, 8.84, 0.97], "O75": [9.92, 11.15, 2.51], "Ta91": [6.39, 10.97, 10.54], "Ta93": [5.07, 8.16, 2.15], "Ta101": [2.81, 8.55, 11.63], "Cu105": [8.61, 9.76, 2.23]}}, {"charge": "−2", "unpaired_electrons": 0, "carriers": "on or beside the defect", "formation_energy_in_r2scan_ev": 13.81, "correction_included_in_hse06_ev": 0.48, "bonds_of_the_added_Cu": "O at 1.78, O at 1.80, O at 1.82, O at 1.82, O at 2.36 Å", "other_minima": [{"uncorrected_energy_over_this_in_hse06_ev": 0.09, "unpaired_electrons": 2}, {"uncorrected_energy_over_this_in_hse06_ev": 0.22, "unpaired_electrons": 2}, {"uncorrected_energy_over_this_in_hse06_ev": 1.56, "unpaired_electrons": 0}], "unpaired_electrons_tried_in_either_method": [0, 2], "starts": {"HSE06": 4, "r²SCAN": 18}, "largest_force_ev_per_angstrom": 0.028, "relaxed_positions_of_atoms_that_moved_over_0.15_angstrom": {"O12": [7.13, 8.46, 1.97], "O58": [6.83, 11.53, 8.61], "O64": [9.58, 8.8, 1.03], "Ta93": [5.37, 8.07, 2.17], "Ta97": [10.61, 8.14, 11.25], "Cu105": [8.48, 9.66, 2.16]}}, {"charge": "−3", "unpaired_electrons": 1, "carriers": "on or beside the defect", "lowest_of_the_charges_tried_at_fermi_levels": "above 2.21 eV and below 4.97 eV", "formation_energy_in_r2scan_ev": 15.36, "correction_included_in_hse06_ev": 0.93, "bonds_of_the_added_Cu": "O at 1.90, O at 1.92, O at 1.95, O at 1.98, O at 2.24 Å", "atoms_with_most_spin": [{"atom": "Cu105", "spin": 0.78}], "unpaired_electrons_tried_in_either_method": [1], "starts": {"HSE06": 1, "r²SCAN": 11}, "largest_force_ev_per_angstrom": 0.008, "relaxed_positions_of_atoms_that_moved_over_0.15_angstrom": {"O14": [7.87, -1.2, 3.79], "O58": [6.81, 11.52, 8.64], "Ta91": [6.45, 11.07, 10.52], "Ta93": [5.38, 8.06, 2.19], "Cu105": [8.47, 9.77, 2.1]}}, {"charge": "−4", "unpaired_electrons": 0, "carriers": "on or beside the defect", "lowest_of_the_charges_tried_at_fermi_levels": "above 4.97 eV", "formation_energy_in_r2scan_ev": 19.24, "correction_included_in_hse06_ev": 1.55, "bonds_of_the_added_Cu": "O at 1.99, O at 2.05, O at 2.07, O at 2.22, O at 2.23 Å", "other_minima": [{"uncorrected_energy_over_this_in_hse06_ev": 0.46, "unpaired_electrons": 2, "carriers": "some trapped elsewhere in the film"}], "unpaired_electrons_tried_in_either_method": [0, 2], "starts": {"HSE06": 2, "r²SCAN": 11}, "largest_force_ev_per_angstrom": 0.031, "relaxed_positions_of_atoms_that_moved_over_0.15_angstrom": {"O8": [6.77, 9.26, 9.5], "O12": [7.13, 8.17, 1.95], "O14": [8.04, -1.11, 3.94], "O24": [5.19, 9.76, 3.11], "O34": [2.82, 1.59, 5.55], "O50": [7.32, 10.54, 0.35], "O58": [6.79, 11.52, 8.66], "O64": [9.77, 8.83, 1.05], "O69": [1.43, 0.79, 3.31], "O75": [9.96, 11.52, 2.45], "Ta79": [6.2, 10.81, 4.26], "Ta91": [6.43, 11.06, 10.54], "Ta93": [5.43, 8.02, 2.2], "Ta97": [10.64, 8.13, 11.26], "Cu105": [8.44, 9.98, 1.98]}}]}